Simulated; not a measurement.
{"formula": "Ca2AlTaO6", "space_group": "P2_1/c", "property": "large polarons", "method": {"name": "r²SCAN, by Fröhlich's model and Feynman's solution of it, from the band masses, the Born charges and the vibrations at Γ", "program": "dft", "known_error": "In our tests on six simple semiconductors and halides, the electrons' coupling lay within 20% of the value that follows from measurements in five (listed by Devreese, arXiv:cond-mat/0004497) and was half of it in CuCl (whose measured phonon we took from memory), and holes, edges of d or f bands and compounds of Pb, Bi or Po weren't tested."}, "notes": ["Spin–orbit coupling is left out. Where an edge is made of the levels of Ta, other than s levels, it can change that carrier's mass severalfold, and the other values change with the mass.", "Masses are in electron masses, at the polar phonons' energy from each band edge, and α is the Fröhlich coupling. The model leaves out short-range forces, which can trap a carrier whatever its α.", "Here k is in the reciprocal vectors of the cell that is given.", "The remaining notes are on the crystal's structure and ground state.", "In a wide-gap oxide of Ti, V, Nb, Ta, Mo or W, the gap in r²SCAN is typically 0 to 15% below the measured edge of absorption, by our tests."], "structure": {"cell": {"a": 5.362, "b": 5.424, "c": 9.298, "beta": 125.08}, "sites": [["Ca", "4e", 0.2416, 0.0359, 0.749], ["Al", "2a", 0, 0, 0], ["Ta", "2d", 0.5, 0, 0.5], ["O", "4e", 0.1707, 0.2174, 0.4628], ["O", "4e", 0.2449, 0.7091, 0.4622], ["O", "4e", 0.317, 0.0162, 0.2451]], "relaxed_in": "r²SCAN", "starting_structure": "a calculated one from the Open Quantum Materials Database"}, "values": {"electron_frohlich_coupling": 3.58, "electron_polaron_binding_meV": 308, "electron_polaron_mass_m_e": 4.7, "hole_frohlich_coupling": null, "hole_polaron_binding_meV": null, "hole_polaron_mass_m_e": null, "mean_longitudinal_polar_phonon_meV": 82}, "ground_state": {"method": "r²SCAN", "program": "dft", "energy_above_hull_meV_per_atom": 0, "magnetic_order": "none"}, "notes_on_the_results": {"notes": ["ε∞ is 4.00 and ε₀ is 21.3, and 1/ε∞ − 1/ε₀, as a mean over directions, is 0.203. The longitudinal polar modes that screen most lie between 50 and 98 meV.", "Electrons, at Γ: the conductivity mass is 2.0, and α uses ⟨√m⟩² = 1.8, over 2 bands. Summed over the polar modes, α is 3.58, and with a mean phonon of 82 meV the length √(ħ/2mω) is 5.1 Å. The polaron is bound by 308 meV, and its mass is 4.7. The bands' mixing, which is left out, would make the polaron heavier. By direction and band, the masses run from about 1.1 to 4.1 or more, so one mass stands for them only roughly. So heavy a carrier, with so short a length, may really be a small polaron, which this model doesn't describe.", "Holes, at a point near k = (0.4, 0.39, −0.4): the conductivity mass is 3.9, and α uses ⟨√m⟩² = 5.4. Summed over the polar modes, α is 6.13, and with a mean phonon of 82 meV the length √(ħ/2mω) is 3.0 Å. The polaron is bound by 562 meV, and its mass is 39. With the band's anisotropy, the coupling adds to the polaron's mass, to first order, as α = 7.20 would in a round band. By direction and band, the masses run from about 2.9 to 22 or more, so one mass stands for them only roughly. The polaron's binding and mass are unsure, since so strongly coupled a carrier may well trap itself and hop, which a large polaron's model doesn't describe. None of these numbers for the holes counts as a value, since in r²SCAN another valley at a point near k = (0.05, 0, 0.44), or a flat stretch of the band, lies within 0.05 eV of their edge, and the model leaves that out.", "Each band within 0.12 eV of an edge is calculated out to 0.4 Å⁻¹ from it, and interpolated smoothly between the calculated directions. The conductivity mass is from the carriers' mean squared speed in those bands, by Boltzmann's weights. Their kT is set to two fifths of the phonons' energy, so that a parabolic band's current would be carried at that energy.", "For the coupling and the range of masses, a band is taken as a parabola in each direction, which understates α and the polaron's mass where it flattens further out. Where it doesn't reach the phonons' energy, the parabola is fitted where it comes nearest to that, and is rough. In the coupling, a split-off band counts by its Boltzmann factor at 300 K, or is left out if it's over 0.04 eV away and flat in some direction. A polaron's mass is the conductivity mass times the factor that Feynman's whole solution gives for the ellipsoid that best fits its band."]}, "run_times": {"this_property": ["r²SCAN DFPT Γ-point phonons, permittivity and Born charges with their ground state (20 atoms, 36 k-points, 144-point k-mesh for the field's response in a reduced basis): 6.6 min on 16 vCPUs (AMD EPYC).", "r²SCAN single point with band energies, 2 runs (20 atoms, 36 k-points): 8 s (bands at 105 k-points) and 18 s (bands at 393 k-points) on 16 vCPUs (AMD EPYC).", "r²SCAN single point with band energies, 4 runs (20 atoms, 36 k-points): from 17 s (bands at 1 k-point) to 20 s (bands at 5 k-points) on 4 vCPUs (Intel Xeon), summing to 72 s.", "Together these used 2.0 vCPU-hours."]}}